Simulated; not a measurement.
{"formula": "LiAcPH", "space_group": "P4/nmm", "property": "refractive index and optical absorption", "method": {"name": "r²SCAN by independent particles, moved to HSE06's gap, without excitons, local fields, phonons or spin–orbit coupling", "program": "dft", "known_error": "In our tests on 54 crystals with direct gaps over 1.2 eV, it missed the refractive index measured below the gap by 3% on average, while Abbe numbers were about a quarter too high, and absorption near the edge was often only half the measured."}, "notes": ["The onsets share the error of HSE06's gap. In our tests on 150 semiconductors to which it gave 1 to 4 eV, HSE06 missed the measured gap by 0.3 eV on average, and was up to about 1 eV too narrow in ionic ones."], "caution": "Some of these results are doubtful; see the notes after them.", "structure": {"origin_choice": 2, "cell": {"a": 4.142, "c": 8.643}, "sites": [["Li", "2a", 0.75, 0.25, 0], ["Ac", "2c", 0.25, 0.25, 0.3208], ["P", "2c", 0.25, 0.25, 0.8209], ["H", "2b", 0.75, 0.25, 0.5]], "relaxed_in": "r²SCAN", "starting_structure": "a calculated one from the Alexandria database"}, "values": {"refractive_index_at_long_wavelengths": 2.95, "electronic_permittivity": 8.69, "refractive_index_at_589_nm": 3.51, "refractive_index_at_589_nm_by_polarisation": {"across c": 3.4, "along c": 3.74}, "birefringence_at_long_wavelengths": 0.041, "birefringence_at_589_nm": 0.338, "abbe_number": null, "onset_of_direct_absorption_at_1_per_μm_eV": 1.34, "onset_above_band_gap_eV": 0.11, "onset_of_direct_absorption_at_10_per_μm_eV": 2.25, "direct_absorption_at_589_nm_per_μm": 2.2, "efficiency_of_an_ideal_solar_cell_0.5_μm_thick_by_direct_absorption_percent": 28.4}, "ground_state": {"method": "r²SCAN", "program": "dft", "energy_above_hull_meV_per_atom": 0, "magnetic_order": "none"}, "notes_on_the_results": {"notes": ["Every transition is moved up by 0.22 eV, which makes the least direct gap 1.30 eV, as in HSE06. The band gap in HSE06 is 1.23 eV, and without phonons nothing is absorbed between the two.", "The transition across r²SCAN's least direct gap, at Z, is forbidden or nearly so: its Kane energy 2|p|²/m is under 0.01 eV. The first transition at that point whose mean Kane energy is 1 eV or more lies 0.98 eV higher.", "Some polarisation reaches 1 per μm at 1.33 eV, and at 2.04 eV all of them do, a spread of 0.71 eV. By axis, it is first reached at 1.33 eV across c and 2.04 eV along c.", "Up to 8 eV, the mean ε₂, smoothed by 0.1 eV, has peaks of 1.1 at 1.5 eV, 11 at 3.5 eV and 11 at 5.4 eV.", "Light of 589 nm lies above the direct gap, so the index there is the real part of a complex one, which we haven't tested and which can change fast with the wavelength. The mean index rises by 0.3953 from 656 to 486 nm, for an Abbe number of 6.4, which doesn't count, since the crystal absorbs at or near those wavelengths.", "Sunlight (AM1.5G) offers 38.5 mA/cm² above the band gap of 1.23 eV, of which a film 500 nm thick on a mirror, with no reflection at its front, absorbs 33.2 by direct transitions. With only the radiative loss of a perfect absorber with that gap, a film's efficiency would be 28.4%.", "The remaining notes are on the crystal's structure and ground state.", "At its size, the gap in r²SCAN is typically 20 to 40% too narrow, by our tests, and can be under half the real one."]}, "run_times": {"this_property": ["HSE06 single point with band energies (8 atoms, 128 k-points, bands at 1 k-point): 20 s on 16 vCPUs (Intel Xeon).", "r²SCAN single point with independent-particle optics, 2 runs (8 atoms, 128 k-points): 15 s (1 k-point for the optics, 36 empty bands) and 90 s (54 empty bands, k·p interpolation between the k-points) on 4 vCPUs (Intel Xeon).", "Together these used 12 vCPU-minutes."]}}